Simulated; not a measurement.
{"formula": "K4La3ScS8", "space_group": "R-3m", "property": "relaxed structure and formation energy", "method": {"name": "r²SCAN+rVV10", "program": "dft"}, "notes": ["A learned potential took the relaxation's first steps, and DFT finished it. No distortion of lower symmetry was looked for, except any that an order of spins or orbitals brings, so the crystal may be unstable against one.", "The hull is built from a list of measured and predicted phases of these elements, in the same method. Most of those were relaxed by a learned potential and then loosely by DFT, which in a few left the potential's cell as it was.", "In our tests the cohesive energies of 22 transition metals missed by 0.4 eV per atom on average, and a compound carries its elements' errors in proportion.", "A label such as K1 counts that element's sites, in the structure's order.", "The formation energy is relative to bcc K, double hcp La, hcp Sc (ferromagnetic in r²SCAN+rVV10, unlike the real metal; the moments lower that metal by about 40 meV per Sc atom) and orthorhombic S₈.", "Our list of phases has no other structure of this formula, so none was compared.", "The gap in r²SCAN+rVV10 is typically 20 to 30% too narrow, by our tests."], "caution": "Some of these results are doubtful; see the notes after them.", "values": {"formation_energy_eV_per_atom": -2.136, "energy_above_hull_meV_per_atom": 32, "cohesive_energy_eV_per_atom": 4.96, "band_gap_eV": 2.53, "density_g_per_cm3": 3.33, "volume_Å3_per_atom": 27.24, "magnetic_order": "none", "dimensions_of_bonding": 3, "is_polar": false, "nearest_neighbours_Å": {"Sc–S": 2.69, "La–S": 2.87, "K–S": 3.17}, "neighbours": {"K1": "6 S at 3.34 Å [KS₆ octahedron, angles 83 to 97°]", "K2": "6 S at 3.17 Å [KS₆ octahedron, angles 76 to 104°]", "La": "6 S (2 at 2.87 and 4 at 2.89 Å) [LaS₆ octahedron, angles 80 to 100°]", "Sc": "6 S at 2.69 Å [ScS₆ octahedron]", "S1": "3 La at 2.87 Å and 3 K at 3.17 Å", "S2": "1 Sc at 2.69 Å, 2 La at 2.89 Å and 3 K (2 at 3.17 and 1 at 3.34 Å)"}, "lowest_mixture_of_other_formulas": [{"formula": "KLaS2", "space_group": "R-3m", "share_of_atoms": 0.75, "formation_energy_eV_per_atom": -2.205, "structure_is_from": "the Materials Project"}, {"formula": "KScS2", "space_group": "R-3m", "share_of_atoms": 0.25, "formation_energy_eV_per_atom": -2.056}], "energy_above_that_mixture_meV_per_atom": 32}, "structure": {"cell": {"a": 8.326, "c": 21.782}, "sites": [["K", "3a", 0, 0, 0], ["K", "9e", 0.5, 0, 0], ["La", "9d", 0.5, 0, 0.5], ["Sc", "3b", 0, 0, 0.5], ["S", "6c", 0, 0, 0.2386], ["S", "18h", 0.1557, 0.8443, 0.5679]], "relaxed_in": "r²SCAN+rVV10", "before_relaxation": {"source": "a calculated one from the Alexandria database", "space_group": "R-3m", "cell": {"a": 8.371, "c": 22.102}, "sites": [["K", "3a", 0, 0, 0], ["K", "9e", 0.5, 0, 0], ["La", "9d", 0.5, 0, 0.5], ["Sc", "3b", 0, 0, 0.5], ["S", "6c", 0, 0, 0.2373], ["S", "18h", 0.156, 0.844, 0.5669]]}}, "notes_on_the_results": {"notes": ["Through its 6 S, La shares edges with 4 La and 2 Sc. Through its 6 S, Sc shares edges with 6 La. That count leaves out K.", "No moments survive from a start with parallel spins.", "Whether the band gap is direct is left open, since the calculated cell is nearly 4 copies of a smaller one, whose bands it folds together."], "on_the_method": {"known_error": "On compounds with a large volume per atom in our tests, it missed measured formation enthalpies by 0.06 eV per atom and volumes by 1.7% on average. Its competing phases and elements may have used any of our builds. Put on one zero, their energies agreed within 0.13 meV per atom in nine of ten, but about one magnetic run in fifty ended in another state."}}, "run_times": {"relaxation_and_ground_state": ["The learned potential PET-MAD, first guess at the structure, which DFT may not use (16 atoms): 11 s on 4 vCPUs (Intel Xeon).", "r²SCAN+rVV10 single point, 2 runs (16 atoms): 14 s (3×3×3 k-mesh, spin-polarised) and 26 s (108 k-points) on 4 vCPUs (Intel Xeon).", "r²SCAN+rVV10 relaxation (16 atoms, 3×3×3 k-mesh, 4 steps): 8 s on 16 vCPUs (Intel Xeon).", "r²SCAN+rVV10 single point with band energies (16 atoms, 3×3×3 k-mesh, bands at 35 k-points): 9 s on 16 vCPUs (Intel Xeon).", "r²SCAN+rVV10 single point with band energies (16 atoms, 3×3×3 k-mesh, bands at 3 k-points): 13 s on 4 vCPUs (Intel Xeon).", "Together these used 8.8 vCPU-minutes."]}}